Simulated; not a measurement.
{"formula": "BaLa2O4", "space_group": "Cmcm", "property": "Seebeck coefficient against doping and temperature", "of": {"carriers": "holes"}, "method": {"name": "Boltzmann equation at a constant relaxation time, on r²SCAN's bands with spin–orbit coupling", "program": "The DFT code and BoltzTraP2 26.3.1", "known_error": "In our only tests with gaps over 1 eV in r²SCAN, on three oxides and TiCoSb, whose gaps reach 2.2 eV, it fell short of all 14 measured coefficients, typically by a third. Our checks add no k-points between the lines that a note describes, so a value can occasionally be off by several times what they show, above all where many bands cross near an edge, as in a supercell."}, "notes": ["Each mass is that of one parabolic band with as many holes and the same conductivity or Seebeck coefficient.", "The values without an axis are for grains of all orientations side by side.", "While one sign of carrier conducts, the coefficient depends on how the relaxation time changes with energy, and not on its length. The second set of values has scattering in proportion to the density of states, which in doped crystals missed measurements by more, nearly always falling short, and sometimes had the wrong sign.", "Doping only moves the Fermi level in the static crystal's bands, which is crude at 10²¹ per cm³. Phonon drag and polarons are left out, and whether the crystal can be so doped or so heated isn't calculated.", "The remaining notes are on the crystal's structure and ground state.", "The gap in r²SCAN is typically 20 to 30% too narrow, by our tests."], "caution": "Some of these results are doubtful; see the notes after them.", "values": {"net_doping_per_cm3": [1e+18, 1e+19, 1e+20, 1e+21], "seebeck_coefficient_microvolt_per_K": {"300 K": [722, 524, 328, 143], "600 K": [789, 590, 392, 195], "900 K": [822, 624, 425, 227]}, "seebeck_coefficient_with_scattering_by_density_of_states_microvolt_per_K": {"300 K": [660, 462, 269, 108], "600 K": [751, 552, 355, 164], "900 K": [790, 592, 394, 197]}, "seebeck_coefficient_by_axis_microvolt_per_K": {"a": {"300 K": [751, 553, 358, 179], "600 K": [848, 650, 452, 257], "900 K": [892, 693, 495, 298]}, "b": {"300 K": [757, 558, 361, 167], "600 K": [808, 610, 411, 211], "900 K": [844, 645, 447, 249]}, "c": {"300 K": [718, 520, 324, 138], "600 K": [781, 583, 385, 187], "900 K": [810, 612, 413, 214]}}, "conductivity_over_relaxation_time_1e18_per_ohm_m_s": {"300 K": [0.013, 0.13, 1.3, 13], "600 K": [0.011, 0.11, 1.1, 10], "900 K": [0.0084, 0.084, 0.83, 7.8]}, "conductivity_over_relaxation_time_by_axis_1e18_per_ohm_m_s": {"a": {"300 K": [0.0022, 0.022, 0.22, 2.3], "600 K": [0.0026, 0.026, 0.26, 2.6], "900 K": [0.0027, 0.027, 0.27, 2.7]}, "b": {"300 K": [0.0028, 0.028, 0.28, 3.1], "600 K": [0.0028, 0.028, 0.28, 2.7], "900 K": [0.0024, 0.023, 0.23, 2.3]}, "c": {"300 K": [0.035, 0.35, 3.5, 32], "600 K": [0.027, 0.27, 2.7, 25], "900 K": [0.02, 0.2, 2.0, 18]}}, "fermi_level_below_the_valence_band_top_eV": {"300 K": [-0.15, -0.09, -0.03, 0.05], "600 K": [-0.36, -0.24, -0.12, 0.01], "900 K": [-0.59, -0.41, -0.23, -0.05]}, "conductivity_mass_in_electron_masses": {"300 K": [2.1, 2.1, 2.1, 2.3], "600 K": [2.6, 2.6, 2.6, 2.8], "900 K": [3.4, 3.4, 3.4, 3.6]}, "seebeck_mass_in_electron_masses": {"300 K": [5.9, 5.9, 5.9, 5.7], "600 K": [4.9, 4.9, 4.9, 4.6], "900 K": [4.2, 4.2, 4.2, 4.0]}, "highest_power_factor_over_relaxation_time_1e10_W_per_m_K2_s": {"300 K": 26, "600 K": 38, "900 K": 40}, "doping_at_that_power_factor_per_cm3": {"300 K": 8e+20, "600 K": 1e+21, "900 K": 1e+21}, "seebeck_coefficient_at_that_power_factor_microvolt_per_K": {"300 K": 161, "600 K": 195, "900 K": 227}, "gap_of_these_bands_eV": 3.06}, "structure": {"cell": {"a": 3.632, "b": 12.032, "c": 11.789}, "sites": [["Ba", "4c", 0, 0.1131, 0.25], ["La", "8f", 0, 0.3674, 0.0729], ["O", "4a", 0, 0, 0], ["O", "4c", 0, 0.4585, 0.25], ["O", "8f", 0, 0.2628, 0.6053]], "relaxed_in": "r²SCAN", "starting_structure": "a calculated one from the Alexandria database"}, "ground_state": {"method": "r²SCAN", "program": "dft", "energy_above_hull_meV_per_atom": 40, "magnetic_order": "none"}, "notes_on_the_results": {"notes": ["The bands have a gap of 3.06 eV, against a gap of 3.06 eV without spin–orbit coupling. r²SCAN puts empty f bands too low and filled ones too high, so these results would be unreliable if the narrow f bands of La lay near a band edge, which this calculation doesn't tell.", "Within 0.3 eV of their top, the valence bands have maxima at Γ (one valley), at the zone-boundary point k = (0.5, 0.5, 0) (2 valleys, 0.04 eV lower), at the zone-boundary point k = (0.5, 0.5, 0) (2 valleys, 0.11 eV lower), at a point near k = (0.39, 1, 0) (2 valleys, 0.17 eV lower) and further off at other points. Here k is in the reciprocal axes of the conventional cell. Valleys with a barrier of under 15 meV between them count as one. Where two bands cross, the interpolation can make the crossing look like a valley.", "The sums count the calculated bands' states within 1.2 eV of the band edges, with BoltzTraP2's limit on the Fermi function's argument (fd._FD_XMAX) set to 60. For the second set, our script finds the mean squared velocity at each energy in bins of 0.005 meV, on up to eight randomly shifted k-meshes.", "BoltzTraP2 interpolated the bands from 487 k-points that symmetry leaves distinct, and misses further points near the edges by about 1 meV. The crystal's lattice planes lie up to 11.8 Å apart, so each k-point near a band edge was put on a line of 12 across the zone, at right angles to those planes. As a check, the sums were repeated with lines of half as many, and with a Fourier series that is smoother from one line to the next, each time with other random shifts. That changes the given tables of Seebeck coefficients and conductivities by 3% or less, with a coefficient's size taken as at least 86 μV/K and at most 500.", "The highest power factor is sought among the dopings of 10¹⁷ to 10²¹ per cm³ that give the coefficient the carriers' own sign, and leave the Fermi level within 0.5 eV of the gap. At 600 and 900 K it is still rising at one of those limits.", "The remaining notes are on the crystal's structure and ground state.", "The crystal lies 40 meV per atom above another structure of this formula, one from the Materials Project in space group Pnma."]}, "run_times": {"this_property": ["r²SCAN+SOC single point with band energies, 3 runs (14 atoms, 48 k-points): from 16 s (bands at 9 k-points) to 67 s (bands at 187 k-points) on 16 vCPUs (AMD EPYC), summing to 1.7 min.", "r²SCAN+SOC single point with band energies, 2 runs (14 atoms, 48 k-points): 2.3 min (bands at 147 k-points) and 3.5 min (bands at 146 k-points) on 16 vCPUs (Intel Xeon).", "BoltzTraP2, band interpolation and Boltzmann transport, 3 runs (14 atoms, 17 bands): from 23 s to 27 s (both of those: 487 irreducible k-points) on 4 vCPUs (AMD EPYC), summing to 74 s.", "BoltzTraP2, band interpolation and search for valleys (14 atoms, 17 bands, 200 irreducible k-points): 3 s on 4 vCPUs (Intel Xeon).", "Together these used 2.1 vCPU-hours."]}}